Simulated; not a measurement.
{"formula": "Ga2Sn2S5", "space_group": "Pna2_1", "property": "effective masses", "method": {"name": "r²SCAN without spin–orbit coupling or phonons, as the bare bands' conductivity masses, averaged over each edge's carriers at 300 K", "program": "The DFT code and BoltzTraP2 26.3.1", "known_error": "In our tests against HSE06 with spin–orbit coupling, r²SCAN's mean masses were 8% off for the electrons of 12 semiconductors and 13% off for the holes of nine, which were mostly too light."}, "notes": ["A carrier's mass is the harmonic mean over directions.", "The distance to the next band is the least at one k-point, among the states within 0.1 eV of the edge.", "Spin–orbit coupling on its heavy atoms can change the masses markedly.", "Coordinates of k are in the reciprocal axes of the conventional cell.", "The remaining notes are on the crystal's structure and ground state.", "The gap in r²SCAN is typically 20 to 30% too narrow, by our tests."], "values": {"electron_mass_mₑ": 0.59, "electron_masses_by_direction_mₑ": {"along b": 0.37, "along c": 0.49, "along a": 3.0}, "electron_density_of_states_mass_mₑ": 1.8, "effective_density_of_conduction_states_at_300_K_per_cm3": 6e+19, "conduction_bottom_at": "near k = (0.36, 0.32, 0.02)", "distance_to_the_next_conduction_band_eV": 0.0, "hole_mass_mₑ": 0.7, "hole_masses_by_direction_mₑ": {"along c": 0.3, "along a": 1.8, "along b": 2.6}, "hole_density_of_states_mass_mₑ": 1.6, "effective_density_of_valence_states_at_300_K_per_cm3": 5e+19, "valence_top_at": "near k = (0, 0.16, 0)", "distance_to_the_next_valence_band_eV": 0.04}, "structure": {"cell": {"a": 12.554, "b": 6.328, "c": 10.973}, "sites": [["Ga", "4a", 0.1815, 0.1546, 0], ["Ga", "4a", 0.2307, 0.6471, 0.1663], ["Sn", "4a", 0.0215, 0.4469, 0.5256], ["Sn", "4a", 0.0377, 0.0496, 0.297], ["S", "4a", 0.0059, 0.1438, 0.0588], ["S", "4a", 0.0597, 0.6469, 0.2416], ["S", "4a", 0.1736, 0.9802, 0.8157], ["S", "4a", 0.2131, 0.4904, 0.6424], ["S", "4a", 0.228, 0.4956, 0.9799]], "relaxed_in": "r²SCAN", "starting_structure": "a measured one from the Crystallography Open Database"}, "ground_state": {"method": "r²SCAN", "program": "dft", "energy_above_hull_meV_per_atom": 0, "magnetic_order": "none"}, "run_times": {"this_property": ["r²SCAN single point with band energies, 6 runs (36 atoms, 12 k-points): from 26 s (bands at 18 k-points) to 3.0 min (bands at 320 k-points) on 16 vCPUs (AMD EPYC), summing to 12 min.", "r²SCAN single point with band energies (36 atoms, 12 k-points, bands at 2 k-points): 54 s on 4 vCPUs (AMD EPYC).", "BoltzTraP2, band interpolation and Boltzmann transport (36 atoms, 8 bands, 600 irreducible k-points): 7 s on 4 vCPUs (AMD EPYC).", "Together these used 3.4 vCPU-hours."]}}